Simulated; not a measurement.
{"formula": "Li4Sc3GaS8", "space_group": "R-3m", "property": "band gap", "method": {"name": "HSE06, without phonons or spin–orbit coupling, but for the values that name the coupling", "program": "dft", "known_error": "In our tests on 150 semiconductors to which it gave 1 to 4 eV, HSE06 missed the measured gap by 0.3 eV on average, and was up to about 1 eV too narrow in ionic ones."}, "notes": ["Whether the gap is direct is left open, since the calculated cell is nearly 4 copies of a smaller one, whose bands it folds together."], "values": {"band_gap_eV": 1.67, "gap_type": null, "least_direct_gap_eV": null, "band_gap_with_spin_orbit_eV": 1.64}, "structure": {"cell": {"a": 7.317, "c": 18.224}, "sites": [["Li", "3a", 0, 0, 0], ["Li", "9e", 0.5, 0, 0], ["Sc", "9d", 0.5, 0, 0.5], ["Ga", "3b", 0, 0, 0.5], ["S", "6c", 0, 0, 0.2466], ["S", "18h", 0.1619, 0.8381, 0.5788]], "relaxed_in": "r²SCAN", "starting_structure": "a calculated one from the Alexandria database"}, "ground_state": {"method": "r²SCAN", "program": "dft", "energy_above_hull_meV_per_atom": 64, "band_gap_eV": 1.12, "magnetic_order": "none"}, "notes_on_the_results": {"notes": ["The gap with spin–orbit coupling is HSE06's, less the 0.03 eV that the coupling takes from the gap in r²SCAN on this structure."]}, "run_times": {"this_property": ["HSE06 single point (16 atoms, 4×4×4 k-mesh): 9 s on 16 vCPUs (AMD EPYC).", "r²SCAN+SOC single point with band energies (16 atoms, 50 k-points, with a search for the band edges over many further k-points): 23 s on 16 vCPUs (Intel Xeon).", "Together these used 8.5 vCPU-minutes.", "Of these, the runs added for a study of the band edges with spin–orbit coupling (methods run: r²SCAN+SOC) used 6.1 vCPU-minutes.", "A calculation may also rest on runs that weren't added for it."]}}